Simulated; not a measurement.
{"formula": "Ir2Se3", "space_group": "R-3c", "property": "spin–orbit splittings at the band edges", "method": {"name": "r²SCAN with spin–orbit coupling", "program": "dft", "known_error": "In our tests on 11 semiconductors with no atom heavier than tellurium, r²SCAN's split-off energies were typically 5% under the measured ones (in Carrier and Wei, arXiv:cond-mat/0403409), while its gaps are usually too narrow, and its spin splittings have had only one test against measurement (Sakano et al., arXiv:1205.3005)."}, "notes": ["The bands, and so the gap, were made self-consistent with spin–orbit coupling, with no atom moved.", "The crystal has an inversion, which with time reversal keeps every level twofold, so no band's spins are split.", "Coordinates of k are in the reciprocal axes of the conventional cell."], "structure": {"cell": {"a": 6.32, "c": 16.554}, "sites": [["Ir", "12c", 0, 0, 0.1485], ["Se", "18e", 0.2967, 0, 0.25]], "relaxed_in": "r²SCAN", "starting_structure": "a calculated one from the Alexandria database"}, "values": {"r²SCAN_gap_without_the_coupling_eV": 0.63, "r²SCAN_gap_with_the_coupling_eV": 0.54, "valence_top_at": "Γ", "conduction_bottom_at": "zone-boundary point k = (0, 0.5, 1)", "valence_spin_splitting_meV": 0, "valence_spin_splitting_coefficient_α_eV_Å": 0, "conduction_spin_splitting_meV": 0, "conduction_spin_splitting_coefficient_α_eV_Å": 0}, "ground_state": {"method": "r²SCAN", "program": "dft", "energy_above_hull_meV_per_atom": 47, "magnetic_order": "none"}, "notes_on_the_results": {"notes": ["Without the coupling, the valence edge at Γ has three levels within 243 meV. With it, the second pair of levels there lies 385 meV lower than the first, and the third 627 meV lower. The closest fit to one threefold level has a split-off energy of 465 meV, with the reverse of the coupling's sign in p orbitals. That doesn't count as a value, since the fit misses one of the levels by 58 meV.", "Without the coupling, the conduction edge isn't a threefold level that lies clear of the other bands, so it gets no split-off energy.", "The remaining notes are on the crystal's structure and ground state.", "At its size, the gap in r²SCAN is typically 20 to 40% too narrow, by our tests, and can be under half the real one."]}, "run_times": {"this_property": ["r²SCAN+SOC single point with band energies (10 atoms, 108 k-points, with a search for the band edges over many further k-points): 12 s on 16 vCPUs (AMD EPYC)."]}}